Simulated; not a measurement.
{"formula": "Li2CdSb", "space_group": "Fm-3m", "property": "phonon-limited electrical resistivity", "method": {"name": "An attempt at harmonic phonons and their coupling to the electrons by linear response in PBEsol, with spin–orbit coupling", "program": "dft", "known_error": "In our tests on 16 heavy metals it gave 0.6 to 1.3 times the measured resistivities, and typically 0.85 times."}, "notes": ["The second relaxation has no spin–orbit coupling.", "It's in PBEsol since we don't run r²SCAN's linear response with spin–orbit coupling."], "values": {"resistivity_300K_microohm_cm": null}, "structure": {"cell": {"a": 6.766}, "sites": [["Li", "8c", 0.25, 0.25, 0.25], ["Cd", "4a", 0, 0, 0], ["Sb", "4b", 0.5, 0.5, 0.5]], "relaxed_in": "r²SCAN", "starting_structure": "a calculated one from the Materials Project"}, "ground_state": {"method": "r²SCAN", "program": "dft", "energy_above_hull_meV_per_atom": 112, "magnetic_order": "none"}, "notes_on_the_results": {"notes": ["No value is given. In PBEsol it has an imaginary harmonic phonon, of 3.2i meV at q = (1, 0, 0) in the reciprocal axes of the cell that is given. The crystal may distort, or be held by its atoms' own motion, or the functional may be wrong. A mode this small can also come from too few k-points. Over the two modes of that frequency, Li has 59% of the atoms' mean square displacement, Cd 25% and Sb 16%. Of the mean square motion between Li and its nearest neighbours (Cd and Sb), 1% is along the bonds and the rest across them. There were 2 runs, in which the phonons' mesh, the k-points and the Fermi surface's mesh stood for supercells of the following widths. At 14, 43 and 123 Å, some phonons came out imaginary between the calculated wavevectors. At 19, 38 and 132 Å, a calculated phonon was imaginary, at 3.2i meV. For the linear response, the crystal was first relaxed again in PBEsol, where its volume is 3.4% smaller."]}, "run_times": {"this_property": ["PBEsol single point (4 atoms, 5×5×5 k-mesh): 5 s on 4 vCPUs (Intel Xeon).", "PBEsol relaxation, 2 runs (4 atoms, 4 steps): 8 s (8×8×8 k-mesh) and 14 s (14×14×14 k-mesh) on 4 vCPUs (Intel Xeon).", "PBEsol+SOC DFPT electron–phonon coupling with its ground state, Boltzmann resistivity and Eliashberg equations, completed despite an imaginary phonon (4 atoms, 9×9×9 k-mesh, 3×3×3 q-mesh, 26×26×26 fine k- and q-mesh): 12 min on 60 vCPUs (Intel Xeon).", "PBEsol+SOC DFPT electron–phonon coupling with its ground state, Boltzmann resistivity and Eliashberg equations, stopped early after an imaginary phonon (4 atoms, 8×8×8 k-mesh, 4×4×4 q-mesh): 70 s on 60 vCPUs (Intel Xeon).", "Together these used 13 vCPU-hours."]}}